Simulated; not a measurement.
{"formula": "BaNi3Ge2", "space_group": "P6_3/mmc", "property": "band gap", "method": {"name": "HSE06, without phonons or spin–orbit coupling", "program": "dft", "known_error": "In our tests HSE06 closed several narrow gaps, of up to 0.3 eV, and an optical one of 0.75 eV. A zero can also be false where the real crystal has a lower symmetry."}, "structure": {"cell": {"a": 4.036, "c": 15.078}, "sites": [["Ba", "2b", 0, 0, 0.25], ["Ni", "2a", 0, 0, 0], ["Ni", "4f", "1/3", "2/3", 0.0649], ["Ge", "4f", "1/3", "2/3", 0.5908]], "relaxed_in": "r²SCAN", "starting_structure": "a calculated one from the Alexandria database"}, "values": {"band_gap_eV": 0.0}, "ground_state": {"method": "r²SCAN", "program": "dft", "energy_above_hull_meV_per_atom": 22, "band_gap_eV": 0.0, "magnetic_order": "none"}, "run_times": {"this_property": ["HSE06 single point with band energies (12 atoms, 98 k-points, bands at 7 k-points): 53 s on 16 vCPUs (AMD EPYC)."]}}